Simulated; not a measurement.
{"formula": "CaScZn4", "space_group": "Pmmm", "property": "plasma frequency and Fermi velocity", "method": {"name": "r²SCAN", "program": "The DFT code and BoltzTraP2 26.3.1", "known_error": "In our tests on 28 metals, its plasma frequencies missed the measured ones by 13% in the median and were mostly too high, most of all in the magnets Fe and FeSn, at 1.7 and 2.6 times the measured."}, "notes": ["BoltzTraP2 interpolated the bands from 2002 irreducible k-points. The sums over the Fermi surface are at 300 K, without spin–orbit coupling. The plasma frequency is Drude's, unscreened. All electrons are taken to have one mean free path λ, which isn't calculated. Correlations that make electrons heavier are left out."], "structure": {"cell": {"a": 3.321, "b": 4.398, "c": 7.706}, "sites": [["Ca", "1a", 0, 0, 0], ["Sc", "1g", 0, 0.5, 0.5], ["Zn", "2s", 0.5, 0, 0.3409], ["Zn", "2t", 0.5, 0.5, 0.1769]], "relaxed_in": "r²SCAN", "starting_structure": "a calculated one from the Alexandria database"}, "values": {"plasma_frequency_eV": 4.78, "rms_fermi_velocity_1e5_m_per_s": 5.96, "resistivity_times_mean_free_path_1e-16_ohm_m2": 13.7, "lowest_plasma_frequency_eV": 3.76, "highest_plasma_frequency_eV": 6.15, "resistivity_times_mean_free_path_along_best_axis_1e-16_ohm_m2": 8.84, "resistivity_times_mean_free_path_along_worst_axis_1e-16_ohm_m2": 21.0}, "ground_state": {"method": "r²SCAN", "program": "dft", "energy_above_hull_meV_per_atom": 46, "magnetic_order": "none"}, "notes_on_the_results": {"notes": ["The plasma frequency is 6.15 eV along a, 4.06 along b and 3.76 along c, with a root mean square of 4.78. On their own k-mesh, these sums have 0.46 states per eV and atom at the Fermi level.", "The resistivity times λ is 8.84 × 10⁻¹⁶ Ω m² along a, 17.1 along b and 21.0 along c, with a harmonic mean of 13.7."]}, "run_times": {"this_property": ["r²SCAN single point with band energies (6 atoms, 392 k-points, bands at 120 k-points): 14 s on 4 vCPUs (Intel Xeon).", "r²SCAN single point with band energies, 7 runs (6 atoms, 392 k-points): from 6 s (bands at 320 k-points) to 14 s (bands at 1,001 k-points) on 16 vCPUs (AMD EPYC), summing to 66 s.", "BoltzTraP2, band interpolation and Boltzmann transport, 4 runs (6 atoms, 7 bands): from 6 s (120 irreducible k-points) to 31 s (2,002 irreducible k-points) on 4 vCPUs (AMD EPYC), summing to 58 s.", "Together these used 22 vCPU-minutes."]}}